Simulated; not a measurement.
{"formula": "KNaGdNbO5", "space_group": "P4/nmm", "property": "magnetocrystalline anisotropy and orbital moments", "method": {"name": "r²SCAN with spin–orbit coupling, in the projected form, by second variation, and then self-consistently", "program": "dft", "known_error": "On insulators of Gd and Eu in our tests, the results that passed our checks missed the measured anisotropy by up to 0.4 meV for each such atom. r²SCAN has no unique form for spins that can tilt. On 60 random magnets with small cells, in the DFT code but with older PAW data and coarser k-meshes, the spin–orbit part in its multicollinear form, which we trust less, differed from the projected form's by a median of 21%, and had the other sign for 6."}, "notes": ["These values belong to the calculated collinear order, which may well not be the real one, and another order would have others.", "A half-filled f shell has next to no orbital moment, so its own anisotropy is small. In our tests on gadolinium and on compounds of it and of europium, the results that passed our checks missed the measured anisotropy by up to 0.4 meV for each such atom in insulators, in r²SCAN, and by up to 1.8 in metals, in PBEsol.", "The anisotropy is for 0 K, and includes the dipolar energy. We haven't tested the orbital moments against measurements.", "The remaining notes are on the crystal's structure and ground state.", "In a wide-gap oxide of Ti, V, Nb, Ta, Mo or W, the gap in r²SCAN is typically 0 to 15% below the measured edge of absorption, by our tests.", "r²SCAN can choose the wrong magnetic order, or give one to a crystal that really has none."], "caution": "Some of these results are doubtful; see the notes after them.", "values": {"anisotropy_constant_MJ_per_m3": -0.13, "anisotropy_energy_meV_per_magnetic_atom": -0.11, "easy_plane_at_right_angles_to": "c", "direction_is_clear_of_the_known_error": false, "spin_magnetisation_T": 0.62, "orbital_moments_μB": {"spins along c": {"Gd": 0.016}, "spins along a": {"Gd": 0.017}}}, "structure": {"origin_choice": 2, "cell": {"a": 5.659, "c": 8.219}, "sites": [["K", "2a", 0.75, 0.25, 0], ["Na", "2c", 0.25, 0.25, 0.2415], ["Gd", "2b", 0.75, 0.25, 0.5], ["Nb", "2c", 0.25, 0.25, 0.74], ["O", "2c", 0.25, 0.25, 0.9643], ["O", "8j", 0.0179, 0.0179, 0.6675]], "relaxed_in": "r²SCAN", "starting_structure": "a calculated one from the Materials Project"}, "ground_state": {"method": "r²SCAN", "program": "dft", "energy_above_hull_meV_per_atom": 0, "magnetic_order": "ferromagnetic", "kind_of_order_is_decided_in_this_method": false}, "notes_on_the_results": {"notes": ["Spin–orbit coupling is added to the collinear state by second variation, and then self-consistently. In r²SCAN the spin moments within atomic spheres are Gd 6.90 μB. Without spin–orbit coupling, and on a rough k-mesh, the gap is about 3.6 eV. With the coupling, the narrowest in the self-consistent runs is 3.60 eV.", "The spins come out lying in the plane at right angles to c. Along c they cost 0.111 meV per magnetic atom more, so K = −0.135 MJ/m³. K is less than semilocal functionals can miss by for half-filled f shells, so which direction is easier isn't settled.", "In meV per magnetic atom, the energy along a less that along c is made of +0.043 from spin–orbit coupling in second variation, +0.000 from making it self-consistent and −0.153 from the dipolar fields between the atoms (without a sample's shape). Half the change in each element's spin–orbit energy is K +0.000, Na +0.000, Gd +0.053, Nb −0.014, O +0.002. That splits what two elements cause together equally between them, and would add up to the first part if second order were exact.", "Orbital moments are means over a site's atoms, projected on orthogonalised (Löwdin) atomic orbitals, in second variation, and positive where parallel to the atom's spin.", "The anisotropy field 2|K|/M would be 0.55 T, but no field, magnetic hardness or energy product is given as a value, since K's sign isn't settled.", "The dipolar part is summed over the spin density of the run without spin–orbit coupling. It leaves out each atom's field on itself, taking an atom to be all the points that lie nearest to it.", "In its projected form, r²SCAN sees the spin density only along the direction that is being tested, so a tilt of the spins away from that direction has no exchange field.", "The finest k-mesh has 256 points, with a smearing of 0.05 eV. The directions are compared by their free energies at that smearing. The PAW data and the cutoff, of 594 eV, are the defaults of the DFT code.", "The remaining notes are on the crystal's structure and ground state.", "The magnetic order is undecided, since the lowest states are too close to rank with confidence.", "The gap depends on the order: in r²SCAN and on the same k-points, another state, with opposed spins and no net moment, has a gap that is 0.31 eV wider."]}, "run_times": {"this_property": ["r²SCAN single point (18 atoms, 32 k-points, spin-polarised): 16 s on 16 vCPUs (Intel Xeon).", "NumPy and SciPy, dipolar sum over the spin density: 14 s on 16 vCPUs (Intel Xeon).", "r²SCAN single point with force-theorem magnetic anisotropy, continued from the converged state, 2 runs (18 atoms, 32 k-points, spin-polarised): 44 s and 1.7 min (256-point k-mesh for the non-self-consistent bands) on 16 vCPUs (Intel Xeon).", "r²SCAN+SOC single point, 2 runs (18 atoms, 256 k-points, non-collinear): 1.9 to 3.0 min each on 16 vCPUs (Intel Xeon).", "Together these used 2.1 vCPU-hours."]}}